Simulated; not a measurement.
{"formula": "LiAcUO5", "space_group": "C2/c", "property": "electric field gradients and quadrupole couplings", "method": {"name": "r²SCAN", "program": "dft", "known_error": "In our tests on 74 crystals, 83 quadrupole couplings of various elements lay typically 10% from the measured ones, and within 25% four times in five, though small ones can be far off."}, "notes": ["The gradients are for atoms at rest. Vzz is the tensor's principal value of largest size. A coupling is the size of eQVzz/h, for the isotope's tabulated quadrupole moment Q (Stone, IAEA, INDC(NDS)-0833, 2021). A site's number counts its element's sites in the structure's order. The gradients are calculated with harder PAW data than usual, which can change the gradients at elements other than U by about a tenth.", "Spin–orbit coupling is left out, which can move the gradients at and beside U. In our tests it moved some heavy elements' by next to nothing, and Bi's in Bi₂Se₃ by over half.", "The remaining notes are on the crystal's structure and ground state.", "Where empty 5f levels set the gap, that in r²SCAN can be far narrower than a hybrid functional's, and we haven't tested it against measurement.", "With spin–orbit coupling a gap in r²SCAN is usually too narrow, so it needn't be nearer the real one than the gap without."], "structure": {"cell": {"a": 6.773, "b": 9.705, "c": 7.72, "beta": 108.43}, "sites": [["Li", "4e", 0, 0.3116, 0.25], ["Ac", "4e", 0, 0.6512, 0.25], ["U", "4a", 0, 0, 0], ["O", "4e", 0, 0.9054, 0.25], ["O", "8f", 0.1089, 0.1873, 0.1065], ["O", "8f", 0.1909, 0.4467, 0.4362]], "relaxed_in": "r²SCAN", "starting_structure": "a calculated one from the Alexandria database"}, "values": {"sites": {"Li": {"Vzz_1e21_V_per_m2": 0.09, "asymmetry": 0.39, "isotope": "7Li", "quadrupole_coupling_size_MHz": 0.087, "highest_NQR_line_MHz": 0.045}, "Ac": {"Vzz_1e21_V_per_m2": 65.2, "asymmetry": 0.02}, "U": {"Vzz_1e21_V_per_m2": 42.5, "asymmetry": 0.77, "Vzz_axis": "at 46° to its shortest bond (to O)"}, "O1": {"Vzz_1e21_V_per_m2": -1.83, "asymmetry": 0.75, "isotope": "17O", "quadrupole_coupling_size_MHz": 1.13, "highest_NQR_line_MHz": 0.312}, "O2": {"Vzz_1e21_V_per_m2": -1.93, "asymmetry": 0.2, "isotope": "17O", "quadrupole_coupling_size_MHz": 1.2, "highest_NQR_line_MHz": 0.356}, "O3": {"Vzz_1e21_V_per_m2": -1.46, "asymmetry": 0.66, "isotope": "17O", "quadrupole_coupling_size_MHz": 0.906, "highest_NQR_line_MHz": 0.254}}}, "ground_state": {"method": "r²SCAN", "program": "dft", "energy_above_hull_meV_per_atom": 27, "magnetic_order": "none"}, "run_times": {"this_property": ["r²SCAN single point with electric field gradients (16 atoms, 160 k-points, 800 eV cutoff): 62 s on 16 vCPUs (Intel Xeon)."]}}